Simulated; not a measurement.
{"formula": "HfFe4B", "space_group": "P6/mmm", "property": "plasma frequency and Fermi velocity", "method": {"name": "r²SCAN", "program": "The DFT code and BoltzTraP2 26.3.1", "known_error": "In our tests on 28 metals, its plasma frequencies missed the measured ones by 13% in the median and were mostly too high, most of all in the magnets Fe and FeSn, at 1.7 and 2.6 times the measured."}, "notes": ["BoltzTraP2 interpolated the bands from 144 irreducible k-points. The sums over the Fermi surface are at 300 K, without spin–orbit coupling. The plasma frequency is Drude's, unscreened. All electrons are taken to have one mean free path λ, which isn't calculated. Correlations that make electrons heavier are left out.", "These are the figures of the magnetic order that is given, and can change much with that order.", "The remaining notes are on the crystal's structure and ground state.", "r²SCAN puts the magnetic metals Cr, Fe and Co too low in energy beside many of their compounds, so one that has been made can seem unstable, most of all where that element is among its competing phases.", "r²SCAN can give a metal moments that are too large, or that the real one lacks, and can choose the wrong order."], "caution": "The crystal's structure or ground state is in some doubt; see the notes after the results.", "values": {"plasma_frequency_eV": 3.69, "rms_fermi_velocity_1e5_m_per_s": 3.58, "resistivity_times_mean_free_path_1e-16_ohm_m2": 14.5, "lowest_plasma_frequency_eV": 3.4, "highest_plasma_frequency_eV": 4.2, "resistivity_times_mean_free_path_along_best_axis_1e-16_ohm_m2": 14.2, "resistivity_times_mean_free_path_along_worst_axis_1e-16_ohm_m2": 15.2, "spin_polarisation_of_current_percent": 36}, "structure": {"cell": {"a": 4.892, "c": 7.007}, "sites": [["Hf", "1a", 0, 0, 0], ["Hf", "1b", 0, 0, 0.5], ["Fe", "2c", "1/3", "2/3", 0], ["Fe", "6i", 0.5, 0, 0.2839], ["B", "2d", "1/3", "2/3", 0.5]], "relaxed_in": "r²SCAN", "starting_structure": "a calculated one from the Alexandria database"}, "ground_state": {"method": "r²SCAN", "program": "dft", "energy_above_hull_meV_per_atom": 155, "magnetic_order": "ferromagnetic", "kind_of_order_is_decided_in_this_method": false}, "notes_on_the_results": {"notes": ["The plasma frequency is 3.40 eV in the ab plane and 4.20 along c, with a root mean square of 3.69.", "The resistivity times λ is 14.2 × 10⁻¹⁶ Ω m² in the ab plane and 15.2 along c, with a harmonic mean of 14.5.", "The mean plasma frequency is 3.04 eV for the majority spin and 2.08 eV for the minority spin, which add in squares. In these sums the two spins have 0.20 and 0.29 states per eV and atom, with root-mean-square velocities of 4.62 and 2.62 × 10⁵ m/s. With one relaxation time, the current's spin polarisation is 36%, in favour of the majority spin.", "The remaining notes are on the crystal's structure and ground state.", "The magnetic order is undecided, since the lowest states are too close to rank with confidence."]}, "run_times": {"this_property": ["r²SCAN single point with band energies, 3 runs (12 atoms, 800 k-points, spin-polarised): from 23 s (bands at 56 k-points) to 25 s (bands at 320 k-points) on 16 vCPUs, summing to 72 s.", "BoltzTraP2, band interpolation and Boltzmann transport, 2 runs (12 atoms): 9 s (18 bands, 56 irreducible k-points) and 9 s (20 bands, 144 irreducible k-points) on 4 vCPUs (Intel Xeon).", "Together these used 20 vCPU-minutes."]}}